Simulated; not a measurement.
{"formula": "GeO2", "space_group": "Ima2", "property": "orbital make-up of the electronic states", "method": {"name": "r²SCAN, with Löwdin's projections of the states", "program": "our DFT code", "known_error": "In our tests on 61 crystals, our DFT code and VASP agreed within 0.05 eV on a centre and 1 point on a share nine times in ten, but another choice of orbitals often changes a share by 10 to 60% of itself, and typically moves a centre by 0.1 eV, or by 0.3 for an early metal's d and 0.7 for a metal's p."}, "notes": ["Our DFT code projects the states on free atoms' orbitals, made orthogonal by Löwdin's method, and our own script averages over energy, so counts and shares are approximate.", "A shell's centre is the mean energy of the middle 80% of its filled states, over all its element's atoms, and its marks are the means around their 10% and 90% points. Its count includes its share of the bonds, so a formally empty shell has one too.", "What a shell has below the lowest energy that is counted, as in the 2s bands of N, O and F, is left out, so its count can be short.", "Energies are from the valence-band top, and states are counted down to −12 eV, or −17 for Ge 4s. A shell may have gaps between its marks, so its centre is a mean and needn't be a level. Weight in a distant band can pull a mark far out, and the centre too.", "The shares of the highest filled and the lowest empty state are means over any states that are degenerate with them. Those within 0.3 eV can differ, since a flatter band nearby can outweigh that state.", "The rest of the states lies in shells that aren't named, such as most elements' outer s, or in no orbital, as between the atoms.", "The remaining notes are on the crystal's structure and ground state.", "The gap in r²SCAN is typically 20 to 30% too narrow, by our tests."], "values": {"filled_shells": {"Ge 4s": {"electrons_per_atom": 0.5, "centre_eV": -7.2, "lower_mark_eV": -8.6, "upper_mark_eV": -4.4}, "Ge 4p": {"electrons_per_atom": 0.9, "centre_eV": -3.7, "lower_mark_eV": -6.0, "upper_mark_eV": -1.4}, "O 2p": {"electrons_per_atom": 5.0, "centre_eV": -1.87, "lower_mark_eV": -5.8, "upper_mark_eV": -0.3}}, "shares_within_0.3_eV_of_the_valence_band_top_percent": {"O 2p": 99, "the rest": 1}, "shares_within_0.3_eV_of_the_conduction_band_bottom_percent": {"Ge 4s": 57, "O 2p": 19, "Ge 4p": 3, "the rest": 22}, "shares_of_the_highest_filled_state_percent": {"O 2p": 99, "the rest": 1}, "shares_of_the_lowest_empty_state_percent": {"Ge 4s": 60, "O 2p": 18, "the rest": 22}}, "structure": {"cell": {"a": 10.893, "b": 8.327, "c": 5.086}, "sites": [["Ge", "8c", 0.105, 0.139, 0], ["O", "4a", 0, 0, 0.1136], ["O", "4b", 0.25, 0.0585, 0.0655], ["O", "8c", 0.0853, 0.1785, 0.6659]], "relaxed_in": "r²SCAN", "starting_structure": "a calculated one from the Alexandria database"}, "ground_state": {"method": "r²SCAN", "program": "our DFT code", "energy_above_hull_meV_per_atom": 96, "magnetic_order": "none"}, "notes_on_the_results": {"notes": ["The remaining notes are on the crystal's structure and ground state.", "The crystal lies 96 meV per atom above another structure of this formula, one from the Materials Project in space group P4_2/mnm."]}, "run_times": {"this_property": ["Our DFT code, r²SCAN single point with density of states (12 atoms, 6×6×6 k-mesh, 13×13×13 k-mesh for the density of states): 51 s on 16 vCPUs (AMD EPYC)."]}}